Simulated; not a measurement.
{"step": "the O vacancy + H₂ → 2 H on its cations", "site": "a vacancy of O", "place": "1.9 Å into the amorphous HfO₂ from interface 1, amorphous InGaZnO₄ under amorphous HfO₂", "stack": "amorphous HfO₂ on amorphous InGaZnO₄", "series": ["the reactions of one O vacancy (at O193, a vacancy of O) in a stack of amorphous HfO₂ on amorphous InGaZnO₄, by the reagent", "the step the O vacancy + H₂ → 2 H on its cations, at the O vacancy of amorphous HfO₂ in a stack of amorphous HfO₂ on amorphous InGaZnO₄, by its depth at interface 1, amorphous InGaZnO₄ under amorphous HfO₂", "the O vacancy + H₂ → 2 H on its cations, at the vacancy that O193 leaves in a stack of amorphous HfO₂ on amorphous InGa₃Zn₂O₈, and in stacks made from the same glass, by the channel's share of In among In and Ga"], "model": "The clean cell has 260 atoms and is 11.0 × 11.0 Å in the plane. It repeats 14 Å of amorphous InGaZnO₄ and 12 Å of amorphous HfO₂, with no vacuum. The periodic stack has 14 Å of amorphous InGaZnO₄ and 12 Å of amorphous HfO₂, with two abrupt interfaces and no hydrogen. Both glasses were melted and quenched together, with walls to keep their cations from mixing, on the learned potential NEP89, and then annealed on the learned potential PET-MAD, while a restraint kept the layers from polarising along the normal. This one was chosen from 8 that r²SCAN relaxed, by their energies, gaps, built-in fields and odd coordinations. r²SCAN aged it by keeping whichever of 280 local disturbances lowered it, and relaxed its atoms and its period at a fixed area. It is one model of many possible local structures.", "method": "Plane-wave PAW DFT in our DFT code, with waves that fade out about a cutoff of 510 eV and end at 561, the one k-point (¼, ¼, ¼) and 0.01 eV of Gaussian smearing. A model of springs sketched routes for this step, with its possible partners and the sides from which they meet. PET-MAD and another learned potential followed those, and proposed 4 routes. The meta-GGA r²SCAN took a single point at each one's top, and relaxed the ends of the lowest 2, with all atoms free in a fixed lattice. It ran a climbing-image nudged elastic band of five inner images on 2 of them, and the one with about the lowest top is given, with a preference for the named bonds and for low ends. The values in the screened hybrid HSE06, the double range-separated hybrid HISS, r²SCAN+rVV10 and the GGA RPBE are single points on r²SCAN's structures. The periodic images of each stage's fitted dipole are removed by this study's own model of layered dielectrics. Every functional's start, top and end were solved with a search for lower electronic states. This is one step at one site of one model, and another mechanism can be lower. The energies have no vibrations, tunnelling or temperature.", "known_errors": "Against 10 measured activation energies of H₂'s reaction with dangling bonds and of the H's loss, with zero-point terms, HSE06 was 0.35 eV off on average (16% of their size). That missed our marks, but beat predicting no change between like cases. The others' mean misses were: HISS 0.36 eV (17%), r²SCAN 0.39 eV (18%). At the Si and Ge of a channel, its barriers counted from H₂ in the gas were on average 0.33 eV too low (21%), and its energies to free an H atom 0.48 eV too high (18%). Some of the measured barriers count from H₂ dissolved in the oxide, which could move that first error by 0.1 eV (6%) either way. Those are all in Si, SiGe, SiC or SiO₂, and no other material's, passivant's or step's energy was checked. In 162 cases drawn at random, a wider search from another seed found a top over 0.1 eV lower in r²SCAN for 11, by up to 1.05 eV (65% of its barrier). In 124 cases, VASP's r²SCAN barrier on the same structures differed by 0.01 eV on average (0.9%).", "notes": ["The hybrids' values are single points on r²SCAN's path.", "In HSE06, HISS, r²SCAN, r²SCAN+rVV10 and RPBE the start has two electrons in the stack's own bands, or on atoms further from the site. Its energy then may depend on this thin cell, so no barrier or reaction energy uses it.", "In HSE06, HISS, r²SCAN, r²SCAN+rVV10 and RPBE the top has an electron in the stack's own bands, or on atoms further from the site. Its energy then may depend on this thin cell, so no barrier or reaction energy uses it."], "conventions": "The reaction energy is the end's less the start's. Each is this route's own local minimum, with the reactants or the products side by side, and their lowest form can lie well under it. Atoms keep their numbers in the clean stack, but for added ones and the site's own H, which follow those, and z runs across the layers. Each near atom is given in one periodic image, so a bond may cross the cell's edge. An IAO charge is an atom's charge in our DFT code's intrinsic atomic orbitals.", "bonds_in_r²SCAN": {"broken": ["In23–O79", "In23–O90", "Zn60–O213", "H261–H262"], "formed": ["In23–O113", "In23–O114", "Hf144–H261", "Hf168–H262", "Hf178–H261", "Hf179–H261", "Hf179–H262"]}, "paths": {"r²SCAN": {"note": "These energies are of the electronic state that the band followed. With the atoms unmoved, the search for lower states lowered the top by 0.12 eV. Only the start, top and end were searched.", "distance_along_it_angstrom": [0.0, 1.12, 2.44, 4.26, 5.19, 6.86, 7.93], "uncorrected_energy_eV": [0.0, 0.01, 0.0, 0.04, 0.11, 2.0, 1.07], "lengths_angstrom": {"In23–O79": [2.16, 2.16, 2.16, 2.16, 2.18, 3.01, 3.1], "In23–O90": [2.12, 2.12, 2.12, 2.12, 2.17, 2.97, 2.95], "In23–O113": [3.65, 3.65, 3.74, 3.72, 3.5, 2.16, 2.13], "In23–O114": [3.33, 3.32, 3.34, 3.32, 2.87, 2.25, 2.24], "Zn60–O213": [2.09, 2.09, 2.08, 2.09, 2.14, 2.29, 2.42], "Hf144–H261": [3.44, 2.85, 3.44, 3.15, 2.84, 2.17, 1.99], "Hf168–H262": [3.04, 2.94, 3.16, 2.8, 2.81, 2.78, 2.04], "Hf178–H261": [2.59, 2.74, 3.26, 2.48, 2.47, 2.03, 2.03], "Hf179–H261": [3.37, 2.91, 3.76, 3.08, 2.8, 2.57, 2.37], "Hf179–H262": [2.74, 3.48, 3.26, 2.65, 2.96, 2.22, 1.91], "H261–H262": [0.75, 0.75, 0.74, 0.75, 0.75, 1.11, 2.06]}}}, "hydrogen's_vibrations_in_r²SCAN": {"moving_atoms_with_all_others_held": ["H261", "H262"], "harmonic_modes_per_cm": {"start": [242, 471, 496, 579, 714, 4277], "top": ["840i", 684, 804, 876, 991, 1350], "end": [842, 933, 1178, 1282, 1449, 1526]}, "zero_point_energy_to_add_eV": {"barrier": {"H": -0.128, "D": -0.091}, "reverse_barrier": {"H": -0.155, "D": -0.11}, "reaction_energy": {"H": 0.027, "D": 0.019}}}, "electrons_in_HSE06": {"gap of amorphous InGaZnO₄, eV": 2.62, "start": {"iao_charges": {"H261": 0.08, "H262": -0.04, "Hf178": 1.51, "Hf144": 1.56, "Hf179": 1.51}}, "top": {"iao_charges": {"H261": -0.1, "H262": -0.08, "Hf178": 1.41, "Hf144": 1.48, "Hf179": 1.46}, "hirshfeld_spins": {"H262": 0.19, "Hf144": 0.14, "H261": 0.12, "Hf178": 0.11}}, "end": {"iao_charges": {"H261": -0.26, "H262": -0.24, "Hf178": 1.47, "Hf144": 1.49, "Hf179": 1.4}, "localised orbitals over the valence edge of amorphous InGaZnO₄": [{"eV": 1.12, "spin": "both", "filling": 1.0, "largest_shares": {"H262": 0.37, "H261": 0.09, "O248": 0.07, "O190": 0.06}}]}}, "ends_in_r²SCAN": {"start": [{"atom": "H261", "bonds_angstrom": {"H262": 0.748}}, {"atom": "H262", "bonds_angstrom": {"H261": 0.748}}, {"atom": "Hf178", "bonds_angstrom": {"O137": 1.988, "O88": 2.012, "O113": 2.034, "O117": 2.159, "O97": 2.172, "O242": 2.398}}, {"atom": "Hf144", "bonds_angstrom": {"O113": 2.005, "O237": 2.054, "O91": 2.054, "O128": 2.102, "O212": 2.149, "O195": 2.163}}, {"atom": "Hf179", "bonds_angstrom": {"O190": 2.027, "O128": 2.082, "O127": 2.113, "O187": 2.153, "O129": 2.192, "O97": 2.244, "O140": 2.305}}], "end": [{"atom": "H261", "bonds_angstrom": {"Hf144": 1.991, "Hf178": 2.034, "Hf179": 2.374}, "bond_angles_degrees": [108.1, 110.2, 110.5]}, {"atom": "H262", "bonds_angstrom": {"Hf179": 1.906, "Hf168": 2.037}, "bond_angles_degrees": [110.4]}, {"atom": "Hf178", "bonds_angstrom": {"O88": 2.002, "H261": 2.034, "O137": 2.06, "O117": 2.121, "O97": 2.15, "O113": 2.238, "O242": 2.433}}, {"atom": "Hf144", "bonds_angstrom": {"H261": 1.991, "O237": 2.069, "O91": 2.094, "O128": 2.125, "O195": 2.14, "O113": 2.15, "O212": 2.268}}, {"atom": "Hf179", "bonds_angstrom": {"H262": 1.906, "O190": 2.053, "O128": 2.102, "O127": 2.172, "O97": 2.196, "O187": 2.326, "H261": 2.374, "O129": 2.457, "O140": 2.513}}]}, "near_atoms_in_r²SCAN_angstrom": {"start": {"H262": [-0.09, 0.25, -0.7], "H261": [-0.83, 0.33, -0.7], "Hf179": [2.12, 0.19, 0.92], "Hf178": [-0.6, -2.25, -0.57], "O190": [1.11, 1.85, 0.34], "O97": [1.13, -1.81, 0.66], "O88": [-1.4, -1.76, 1.2], "O73": [-2.16, 1.77, 0.1], "O127": [0.93, -0.33, 2.58], "Hf168": [-0.66, 2.41, 1.36], "O117": [-2.42, -1.19, -1.03], "O128": [2.55, -0.42, -1.03], "O248": [-1.57, 0.79, 2.36], "Hf164": [-2.97, -0.31, 1.39], "Hf144": [1.61, -0.75, -2.87], "O113": [-0.2, -1.51, -2.42], "O237": [0.76, 1.03, -3.43], "Zn57": [-1.91, -0.61, -3.05], "O242": [1.35, -3.61, -0.85], "O85": [-2.44, 1.22, -2.94], "O187": [3.43, -1.29, 1.77], "O129": [3.78, 1.5, 0.33], "O140": [2.95, 1.29, 2.77], "O137": [-1.35, -4.03, -1.04], "O252": [-0.36, -4.29, 1.45], "O91": [2.67, -2.47, -3.25], "O195": [3.42, 0.28, -3.44], "Ga15": [2.39, 1.92, -3.84], "O212": [1.36, -1.23, -4.95], "Zn60": [0.39, 4.44, -2.95], "In23": [0.69, -3.51, -5.35], "O213": [-1.51, 4.06, -3.71], "O114": [-2.15, -4.39, -3.84], "O90": [2.7, -3.46, -6.01], "O79": [0.38, -5.42, -6.31]}, "top, those over 0.1 Å from the start": {"H262": [0.0, 0.0, 0.0], "H261": [0.34, -0.27, -1.02], "Hf179": [2.03, 0.19, 0.86], "Hf178": [-0.47, -2.08, -0.62], "O190": [1.19, 1.95, 0.27], "O97": [1.21, -1.89, 0.76], "O117": [-2.31, -1.12, -1.11], "O128": [2.71, -0.48, -0.99], "Hf144": [1.56, -0.63, -2.78], "O113": [-0.26, -1.73, -2.81], "O237": [0.71, 1.15, -3.39], "O137": [-1.24, -3.95, -1.08], "O91": [2.56, -2.41, -3.22], "O195": [3.37, 0.36, -3.39], "O212": [1.34, -1.12, -4.91], "Zn60": [0.54, 4.39, -2.89], "In23": [0.12, -3.14, -4.4], "O213": [-1.57, 4.16, -3.76], "O114": [-1.81, -4.19, -3.92], "O90": [2.67, -3.6, -5.86]}, "end, those over 0.1 Å from the start": {"H262": [-0.03, 0.4, 0.78], "H261": [0.47, -0.37, -1.06], "Hf179": [1.87, 0.19, 0.78], "Hf178": [-0.51, -2.09, -0.6], "O190": [1.26, 2.03, 0.11], "O97": [1.16, -1.88, 0.75], "Hf168": [-0.54, 2.32, 1.24], "O117": [-2.32, -1.12, -1.12], "O128": [2.79, -0.51, -0.97], "O248": [-1.63, 0.83, 2.46], "Hf164": [-2.9, -0.24, 1.39], "Hf144": [1.57, -0.61, -2.7], "O113": [-0.27, -1.72, -2.79], "O237": [0.73, 1.15, -3.39], "O242": [1.43, -3.54, -0.87], "O129": [3.83, 1.58, 0.3], "O137": [-1.24, -3.96, -1.09], "O91": [2.52, -2.4, -3.22], "O195": [3.36, 0.34, -3.39], "O212": [1.33, -1.11, -4.9], "Zn60": [0.61, 4.4, -2.86], "In23": [0.18, -3.09, -4.36], "O213": [-1.62, 4.18, -3.79], "O114": [-1.75, -4.15, -3.93], "O90": [2.68, -3.57, -5.87]}}, "other_routes_in_r²SCAN": ["It came to the given one's energies again."], "run_times": ["r²SCAN relaxation in our DFT code (260 atoms): 120 s on 16 vCPUs (AMD EPYC).", "r²SCAN single point with a search for lower states in our DFT code, 6 runs (259 to 261 atoms): 162 to 676 s each on 32 vCPUs (AMD EPYC, Intel Xeon).", "sketches of the reaction's routes from a model of springs: 5 s on 2 vCPUs (AMD EPYC).", "searches for saddles and their ends with a learned potential, and not DFT (261 atoms): 135 s on one shared H100.", "r²SCAN single point in our DFT code, 4 runs (261 atoms): 79 to 117 s each on 16 vCPUs (AMD EPYC, Intel Xeon).", "r²SCAN relaxation of a reaction's end in our DFT code, 7 runs (259 to 261 atoms): 223 to 529 s each on 16 vCPUs (AMD EPYC).", "search of the reaction's routes with the learned potential PET-MAD (261 atoms): 789 s on 16 vCPUs (Intel Xeon).", "r²SCAN elastic band in our DFT code, 2 runs (261 atoms): 1,888 to 2,444 s each on 32 vCPUs (AMD EPYC, Intel Xeon).", "HSE06 single point with a search for lower states in our DFT code, 6 runs (259 to 261 atoms): 62 to 84 s each on one H200.", "HISS single point with a search for lower states in our DFT code, 5 runs (259 to 261 atoms): 89 to 267 s each on one H200.", "HISS single point with a search for lower states in our DFT code (261 atoms): 2,182 s on 32 vCPUs (AMD EPYC).", "RPBE single point with a search for lower states in our DFT code, 6 runs (259 to 261 atoms): 83 to 445 s each on 32 vCPUs (AMD EPYC).", "r²SCAN+rVV10 single point with a search for lower states in our DFT code, 6 runs (259 to 261 atoms): 98 to 1,135 s each on 32 vCPUs (AMD EPYC, Intel Xeon).", "r²SCAN displacements of hydrogen in our DFT code, 3 runs (261 atoms): 652 to 957 s each on 16 vCPUs (AMD EPYC)."]}